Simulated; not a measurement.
{"formula": "GaSb", "space_group": "F-43m", "property": "a dopant's or impurity's charge states, levels and formation energy", "of": {"defect": "Ti on Ga's site"}, "series": ["Guests on Ga's site in GaSb (F-43m)", "Ti on Ga's site in different crystals"], "results": {"r²SCAN+rVV10": {"method": {"name": "r²SCAN+rVV10 supercell at one k-point, searched from several starting structures in PBEsol, corrected for its size, and set against HSE06's band edges, with the energies of the states that are stable or nearly so from a larger supercell of 128 atoms at four k-points", "program": "VASP 6.6.1 for the supercells and the alignment of the band edges, and our DFT code for the host's permittivities, gap in HSE06 and competing phases, with our own scripts for the search, the relaxations and the size correction", "known_error": "As it's run here, against 45 measured levels of 3d metals on a site (19 in Si or Ge), this method was 0.21 eV off on average, or 17% of the gap (101% at worst), and mostly too high, where guessing mid-gap is 24% off. Any that it didn't find in the gap (8) count as at its edge. That missed our pass mark, since it often mistook the change from one guest to another. As it's run here, 30 levels of 3d metals were 0.19 eV from measured ones on average, or 22% of their mean depth, and mostly too high. Any that it didn't find in the gap (1) count as at its edge. The tests of the method as it's run here weren't blind: the calculation, and our rules for which values count, were refined after results on those cases had been seen, though nothing was fitted to them. With earlier builds and no larger supercell, a blind test passed our mark on 28 levels of Ti to Cu, nearly all in tetrahedral semiconductors, whose depths were 0.18 eV from measured ones on average (21% of the mean depth), though both in gaps of over 3.5 eV were 0.8 eV too high. Formation energies were checked only for 8 interstitial 3d metals in Si, and were 0.43 eV (16%) from measured ones on average, and mostly too low.", "formation_energies": "They are VASP's, all lowered by 0.05 eV, which is our DFT code's difference from it on single points at a charge of 0, each with its own elements. That is because VASP's PAW files here are lighter."}, "values": {"host_band_gap_in_HSE06_eV": 0.88, "stable_charges": [1, 0, -1], "transition_levels": [{"charges": "+1/0", "above_valence_band_eV": 0.16, "below_conduction_band_eV": 0.72}, {"charges": "0/-1", "above_valence_band_eV": 0.59, "below_conduction_band_eV": 0.28}], "formation_energy_with_fermi_level_at_valence_band_top_eV": {"+1": 1.61, "0": 1.77, "-1": 2.36, "-2": 4.06}, "formation_energy_with_fermi_level_in_mid_gap_eV": 1.77, "growth_for_these_energies": {"favours_the_defect": "most", "chemical_potentials_from_elements_at_0_K_eV": {"Ti": -1.04, "Ga": -0.25}, "in_equilibrium_with": ["solid TiSb₂ from the Materials Project", "solid TiGa₂ from the Materials Project"]}, "unpaired_electrons": {"+1": 0, "0": 1, "-1": 2}, "capture_of_a_carrier": {"charge_before": -1, "captures": "hole", "zero_phonon_line_eV": 0.6, "relaxation_energy_eV": 0.05, "mean_phonon_energy_meV": null, "huang_rhys_factor": null, "classical_barrier_to_nonradiative_capture_eV": null, "emission_peak_if_radiative_eV": 0.54, "emission_width_at_300_K_eV": 0.12}}, "bader_charges": {"method": "Bader's partition of r²SCAN+rVV10's density in our DFT code, on VASP's structures and spins, in units of e. They are usually much smaller than formal charges.", "by_the_cell's_charge": {"+1": {"guest": 1.36, "atom_that_it_replaces": 0.37, "nearest_neighbours": [{"element": "Sb", "count": 4, "mean_charge": -0.61, "in_the_perfect_crystal": -0.37}]}, "0": {"guest": 1.3, "atom_that_it_replaces": 0.37, "nearest_neighbours": [{"element": "Sb", "count": 4, "mean_charge": -0.63, "in_the_perfect_crystal": -0.37}]}, "−1": {"guest": 1.16, "atom_that_it_replaces": 0.37, "nearest_neighbours": [{"element": "Sb", "count": 4, "mean_charge": -0.62, "in_the_perfect_crystal": -0.37}]}}}, "second_code": {"method": "Our DFT code repeated the stable states in r²SCAN+rVV10 as single points on VASP's structures and spins, with its own PAW files and its own energies of the elements. It then searched each for a lower electronic state, with the spin free and the atoms held. The structures, the band edges, any change in a larger supercell and any hydrogen-like estimate are taken from the first calculation, so those aren't checked.", "levels_above_valence_band": {"(+1/0)": {"VASP_eV": 0.16, "dft_eV": 0.13, "difference_as_percent_of_the_gap": -2.6}, "(0/−1)": {"VASP_eV": 0.59, "dft_eV": 0.6, "difference_as_percent_of_the_gap": 1.0}}, "formation_energy_from_the_elements_in_mid_gap": {"VASP_eV": 1.03, "dft_eV": 0.98, "difference_as_percent": -5.0}, "search_by_charge": {"+1": "It found no state more than 0.05 eV lower.", "0": "It found no state more than 0.05 eV lower.", "−1": "It found no state more than 0.05 eV lower."}}, "g0w0": {"method": "Our DFT code ran G₀W₀ from r²SCAN, without spin–orbit coupling, on the host's own cell, with a k-mesh of 4×4×4, and on the defect's closed shells, with the supercell's 54 sites and one k-point. A closed shell's quasiparticle gives the level with the atoms held, and our own code corrects that for the cell's size, taking its charge as a point. VASP's energy of the relaxation that follows is added where an electron leaves, and subtracted where one arrives. A level that takes several electrons at once is the mean of its steps. These levels weren't converged in the cell's size or checked against measurements, and a d or f level can depend strongly on the functional from which G₀W₀ starts.", "host's_gap_eV": 0.86, "levels": {"(+1/0)": {"r²SCAN+rVV10's_level_as_percent_of_HSE06's_gap": 18, "G₀W₀'s_level_above_its_valence_band_eV": 0.38, "as_percent_of_its_gap": 45, "steps": [{"from_charge": 1, "to_charge": 0, "G₀W₀'s_level_with_the_atoms_held_eV": 0.45, "r²SCAN+rVV10's_relaxation_energy_eV": 0.07, "change_in_a_larger_supercell_eV": 0.01}]}}}}, "HSE06": {"method": {"name": "HSE06 supercell at one k-point, with the atoms relaxed from where r²SCAN+rVV10 left them after a search in PBEsol, and corrected for its size, with r²SCAN+rVV10's changes of energy in a larger supercell of 128 atoms at four k-points", "program": "Our DFT code, after the semilocal runs in VASP 6.6.1, with our own scripts for the search, the relaxations and the size correction", "known_error": "As it's run here, against 45 measured levels of 3d metals on a site (19 in Si or Ge), this method was 0.18 eV off on average, or 16% of the gap (101% at worst), where guessing mid-gap is 24% off. Any that it didn't find in the gap (7) count as at its edge. That missed our pass mark, since it often mistook the change from one guest to another. As it's run here, 30 levels of 3d metals were 0.18 eV from measured ones on average, or 21% of their mean depth. Any that it didn't find in the gap (5) count as at its edge. The tests of the method as it's run here weren't blind: the calculation, and our rules for which values count, were refined after results on those cases had been seen, though nothing was fitted to them."}, "values": {"host_band_gap_eV": 0.88, "stable_charges": [0, -1], "transition_levels": [{"charges": "0/-1", "above_valence_band_eV": 0.52, "below_conduction_band_eV": 0.36}], "capture_of_a_carrier": {"charge_before": -1, "captures": "hole", "zero_phonon_line_eV": 0.52, "relaxation_energy_eV": 0.07, "mean_phonon_energy_meV": null, "huang_rhys_factor": null, "classical_barrier_to_nonradiative_capture_eV": null, "emission_peak_if_radiative_eV": 0.45, "emission_width_at_300_K_eV": 0.15}}}, "DD-RSH-CAM": {"method": {"name": "DD-RSH-CAM supercell at one k-point, with the atoms relaxed from where r²SCAN+rVV10 left them after a search in PBEsol, and corrected for its size, with r²SCAN+rVV10's changes of energy in a larger supercell of 128 atoms at four k-points", "program": "Our DFT code, after the semilocal runs in VASP 6.6.1, with our own scripts for the search, the relaxations and the size correction", "known_error": "As it's run here, against 42 measured levels of 3d metals on a site (19 in Si or Ge), this method was 0.23 eV off on average, or 19% of the gap (89% at worst), where guessing mid-gap is 24% off. Any that it didn't find in the gap (7) count as at its edge. That missed our pass mark, since it often mistook the change from one guest to another. It gave no value for 3 more. As it's run here, 27 levels of 3d metals were 0.44 eV from measured ones on average, or 51% of their mean depth. We count that as a miss. Any that it didn't find in the gap (7) count as at its edge. It gave no value for 3 more, which may be the harder ones. The tests of the method as it's run here weren't blind: the calculation, and our rules for which values count, were refined after results on those cases had been seen, though nothing was fitted to them."}, "values": {"host_band_gap_eV": 1.01, "stable_charges": [0, -1], "transition_levels": [{"charges": "0/-1", "above_valence_band_eV": 0.45, "below_conduction_band_eV": 0.57}], "capture_of_a_carrier": {"check_of_the_relaxation_energy": {"method": "r²SCAN+rVV10 in VASP, on its own structures, corrected for each cell's size", "in_the_first_supercell_at_one_k_point_eV": 0.09, "in_128_atoms_with_four_k_points_eV": 0.06}, "charge_before": 0, "captures": "electron", "zero_phonon_line_eV": 0.57, "relaxation_energy_eV": 0.08, "mean_phonon_energy_meV": null, "huang_rhys_factor": null, "classical_barrier_to_nonradiative_capture_eV": null, "emission_peak_if_radiative_eV": 0.49, "emission_width_at_300_K_eV": 0.15}}}}, "agreement": "The functionals r²SCAN+rVV10, HSE06 and DD-RSH-CAM agree that this defect can turn negative (an acceptor level), but not on whether it can also turn positive (a donor level): in r²SCAN+rVV10 it is stable at a charge of +1, 0 and −1; in HSE06 and DD-RSH-CAM at 0 and −1. A level counts here however deep it is, and needn't dope the crystal. The one level that can be compared is (0/−1): r²SCAN+rVV10, HSE06 and DD-RSH-CAM put it 67%, 59% and 45% of the way up their gaps, and differ by 22% of the gap. These results aren't independent: the hybrids start from r²SCAN+rVV10's structures and spins, or from each other's, and try no other charge, and r²SCAN+rVV10 takes HSE06's band edges.", "formation_energy_from_the_elements_in_mid_gap": {"about": "The guest comes from its element at 0 K, and any atom that it replaces returns to its own, so no compound limits their chemical potentials. The Fermi level is in the middle of HSE06's gap, and each method has its own lowest charge there. The elements have r²SCAN's structures and magnetic orders in each method, but for weak moments and moves worth under 0.05 eV, and any change that r²SCAN found in a larger supercell is added in each. Unless it's noted otherwise, the r²SCAN and rev-vdW-DF2 values are VASP's, shifted by our DFT code's difference from it on single points in r²SCAN. The HSE06 value comes from the same code and supercells as its levels, with no dispersion forces. The rev-vdW-DF2 value comes from single points in VASP on r²SCAN's structures and spins, at each charge within 0.5 eV of the lowest in r²SCAN. HSE06's and rev-vdW-DF2's formation energies haven't been checked against measurements. HSE06's value rests on elemental Ti, and a hybrid is poorly suited to a metal with partly filled d bands.", "r²SCAN+rVV10": {"program": "VASP, shifted towards our DFT code", "charge": 0, "energy_eV": 0.98}, "HSE06": {"program": "our DFT code", "charge": 0, "energy_eV": 0.85, "by_charge_with_fermi_level_at_valence_band_top_eV": {"0": 0.85, "−1": 1.38}}, "rev-vdW-DF2": {"program": "VASP, shifted towards our DFT code", "charge": 0, "energy_eV": 1.21}, "agreement": {"on_the_sign": "they agree", "spread_eV": 0.36, "spread_as_percent_of_the_mean_size": 36}}, "explaining_quantities": {"about": "These are for the first supercell, and the charges that came out stable, except those whose energy is only an estimate. Each functional relaxes from the last one's structure, and stops once it's predicted to gain under 8 meV more (16 in r²SCAN, after its first step), so distances may be a few hundredths of an Å off its own minimum, or still the last one's. One k-point can split bonds that should be equal, by as much as 6% for a soft centre in a narrow gap, and so a splitting of that size doesn't show a real distortion. A guest's move off its site may be false too. Orbitals are Kohn–Sham ones at the supercell's one k-point, which misses the band edges, and count from that functional's own valence-band top with no correction for the cell's charge, so they aren't transition levels. The nearest atoms needn't all be bonded.", "host_band_edges_on_r²SCAN+rVV10's_structure_with_the_mean_potentials_aligned": {"r²SCAN+rVV10": {"valence_band_top_eV": 0.0, "conduction_band_bottom_eV": 0.5}, "HSE06": {"valence_band_top_eV": -0.2, "conduction_band_bottom_eV": 0.67}}, "host_static_permittivity_in_r²SCAN_principal_values": [16.3, 16.3, 16.3], "r²SCAN+rVV10": {"moments_and_shares": "within VASP's atomic spheres", "nearest_atoms_of_the_replaced_atom_Å": {"Sb": [2.64, 2.64, 2.64, 2.64]}, "by_charge": {"+1": {"nearest_atoms_Å": {"Sb": [2.69, 2.69, 2.69, 2.7]}, "guest_off_its_site_Å": 0.15, "largest_move_of_a_host_atom_Å": 0.14, "the_cell's_moment_μB": 0, "highest_filled_orbital": {"eV": -0.29, "percent_on_the_guest": 10}, "lowest_empty_orbital": {"eV": 0.3, "percent_on_the_guest": 81}}, "0": {"nearest_atoms_Å": {"Sb": [2.7, 2.7, 2.72, 2.72]}, "guest_off_its_site_Å": 0.17, "largest_move_of_a_host_atom_Å": 0.15, "the_cell's_moment_μB": 1, "moment_on_the_guest_μB": 0.93, "highest_filled_orbital": {"eV": -0.08, "percent_on_the_guest": 80}, "lowest_empty_orbital": {"eV": 0.46, "percent_on_the_guest": 82}}, "-1": {"nearest_atoms_Å": {"Sb": [2.69, 2.69, 2.71, 2.72]}, "guest_off_its_site_Å": 0.06, "largest_move_of_a_host_atom_Å": 0.08, "the_cell's_moment_μB": 2, "moment_on_the_guest_μB": 1.43, "highest_filled_orbital": {"eV": 0.35, "percent_on_the_guest": 81}, "lowest_empty_orbital": {"eV": 1.15, "percent_on_the_guest": 21}}}}, "HSE06": {"moments_and_shares": "Hirshfeld's and Voronoi's, in our DFT code", "nearest_atoms_of_the_replaced_atom_Å": {"Sb": [2.64, 2.64, 2.64, 2.64]}, "by_charge": {"0": {"nearest_atoms_Å": {"Sb": [2.7, 2.7, 2.72, 2.73]}, "guest_off_its_site_Å": 0.15, "largest_move_of_a_host_atom_Å": 0.14, "the_cell's_moment_μB": 1, "moment_on_the_guest_μB": 1.0, "highest_filled_orbital": {"eV": -0.28, "percent_on_the_guest": 4}, "lowest_empty_orbital": {"eV": 1.12, "percent_on_the_guest": 60}}, "-1": {"nearest_atoms_Å": {"Sb": [2.7, 2.7, 2.72, 2.72]}, "guest_off_its_site_Å": 0.06, "largest_move_of_a_host_atom_Å": 0.09, "the_cell's_moment_μB": 2, "moment_on_the_guest_μB": 1.64, "highest_filled_orbital": {"eV": -0.09, "percent_on_the_guest": 66}, "lowest_empty_orbital": {"eV": 1.6, "percent_on_the_guest": 7}}}}, "DD-RSH-CAM": {"moments_and_shares": "Hirshfeld's and Voronoi's, in our DFT code", "nearest_atoms_of_the_replaced_atom_Å": {"Sb": [2.64, 2.64, 2.64, 2.64]}, "by_charge": {"0": {"nearest_atoms_Å": {"Sb": [2.69, 2.7, 2.72, 2.73]}, "guest_off_its_site_Å": 0.18, "largest_move_of_a_host_atom_Å": 0.16, "the_cell's_moment_μB": 1, "moment_on_the_guest_μB": 1.04, "highest_filled_orbital": {"eV": -0.24, "percent_on_the_guest": 4}, "lowest_empty_orbital": {"eV": 1.19, "percent_on_the_guest": 54}}, "-1": {"nearest_atoms_Å": {"Sb": [2.71, 2.71, 2.72, 2.73]}, "guest_off_its_site_Å": 0.07, "largest_move_of_a_host_atom_Å": 0.1, "the_cell's_moment_μB": 2, "moment_on_the_guest_μB": 1.7, "highest_filled_orbital": {"eV": -0.16, "percent_on_the_guest": 4}, "lowest_empty_orbital": {"eV": 1.62, "percent_on_the_guest": 4}}}}}, "structure": {"host": {"relaxed_in": "r²SCAN+rVV10", "relaxed_by": "our DFT code", "cell": {"a": 6.105}, "sites": [["Ga", "4a", 0, 0, 0], ["Sb", "4c", 0.25, 0.25, 0.25]], "starting_structure": "a calculated one from the Materials Project"}, "defect_in_r²SCAN+rVV10": {"supercell_vectors_Å": [[9.157, 0.0, -9.157], [0.0, 9.157, -9.157], [9.157, 9.157, 0.0]], "the_16_nearest_atoms_from_the_guest_by_charge_Å": {"+1": [["Sb", -1.59, -1.44, 1.63], ["Sb", -1.49, 1.69, -1.48], ["Sb", 1.64, -1.44, -1.58], ["Sb", 1.5, 1.67, 1.49], ["Ga", -3.07, -2.93, 0.0], ["Ga", 0.01, -2.93, -3.07], ["Ga", 0.04, -2.93, 3.12], ["Ga", 3.12, -2.93, 0.05], ["Ga", -3.04, 0.17, -3.04], ["Ga", 3.08, 0.17, 3.08], ["Ga", 3.11, 0.21, -3.07], ["Ga", -3.07, 0.21, 3.11], ["Ga", 0.04, 3.22, -3.04], ["Ga", -3.05, 3.22, 0.05], ["Ga", 0.0, 3.21, 3.07], ["Ga", 3.08, 3.21, -0.01]], "0": [["Sb", -1.61, -1.44, 1.61], ["Sb", 1.65, -1.44, -1.58], ["Sb", -1.48, 1.72, -1.49], ["Sb", 1.51, 1.69, 1.5], ["Ga", 0.02, -2.91, -3.06], ["Ga", 0.02, -2.91, 3.09], ["Ga", -3.08, -2.93, 0.02], ["Ga", 3.12, -2.92, 0.02], ["Ga", -3.03, 0.2, -3.03], ["Ga", 3.07, 0.2, 3.05], ["Ga", -3.06, 0.19, 3.09], ["Ga", 3.1, 0.19, -3.06], ["Ga", -3.03, 3.22, 0.02], ["Ga", 3.06, 3.21, 0.01], ["Ga", 0.03, 3.23, -3.04], ["Ga", 0.01, 3.22, 3.06]], "-1": [["Sb", -1.56, -1.52, 1.57], ["Sb", 1.57, -1.52, -1.56], ["Sb", -1.53, 1.63, -1.53], ["Sb", 1.55, 1.62, 1.54], ["Ga", -3.06, -3.01, 0.02], ["Ga", 0.03, -3.01, -3.06], ["Ga", -0.01, -3.0, 3.07], ["Ga", 3.07, -3.0, -0.01], ["Ga", -3.04, 0.1, -3.04], ["Ga", 3.06, 0.05, -3.05], ["Ga", -3.05, 0.05, 3.06], ["Ga", 3.06, 0.1, 3.06], ["Ga", 0.03, 3.12, 3.06], ["Ga", -0.01, 3.12, -3.05], ["Ga", -3.05, 3.12, -0.01], ["Ga", 3.06, 3.12, 0.02]]}}}, "notes": {"on all the methods": ["Charges from +1 to −3 were calculated, in a supercell of 54 atoms whose images lie 12.9 Å apart. There, at one mean-value k-point, away from Γ, VASP relaxed 42 defect structures with PBEsol, and then, with r²SCAN+rVV10, the best at each charge that the defect held. A relaxation stops, often at its first step in the second functional, once it is predicted to gain under 4 meV more in the first or 8 meV in the second (16 after its first step), and that gain is counted. One that runs out of steps may have up to 50 meV left. The size correction (after Kumagai and Oba) uses a static permittivity of 16.3. Across a direct gap of only 0.53 eV that permittivity may be too large, and so the correction too small. Of the structures in PBEsol, 20 began from random distortions, at charges of +1, 0 and −1. Where PBEsol left other forms near the best there, the lowest few were relaxed in r²SCAN+rVV10 too. That stage found no clearly lower state that is counted.", "Only the nearest neighbours are listed, so longer bonds may be left out.", "Every value leaves out spin–orbit coupling, which in r²SCAN+rVV10 narrows the host's gap by 0.22 eV (42%).", "The host was relaxed with its symmetry kept. On a coarser k-mesh that both codes took, VASP's gap with the supercell's PAW files differs from our DFT code's in HSE06 by +0.007 eV (+0.8%), and in DD-RSH-CAM by +0.060 eV (+5.9%). The conduction-band bottom is set by our DFT code's gap, so depths below it from VASP's cells would change by as much against VASP's own.", "DD-RSH-CAM's share of exact exchange comes from the electronic permittivity in r²SCAN, and wasn't made self-consistent. Fitted to the screening in the random-phase approximation on r²SCAN's bands, its inverse range is 1.16 Å⁻¹.", "The search can still miss a lower structure. In 91 settled defects of a random sample, twelve further random starting structures at each charge that they held lowered the least energy at some Fermi level by over 0.1 eV in 11, in r²SCAN's first supercell. The median of those falls was 0.4 eV (17% of the gap), and the largest 1.9 eV. Counting unstable charges too, 27 of 424 states fell by over 0.1 eV. This record's values include no such further random structures.", "To scale any error here, 0.1 eV is 11% of this crystal's gap in HSE06. The tests and other runs of ours that the methods' notes cite mostly used earlier builds of the programs."], "on r²SCAN+rVV10": ["Aligned by the mean electrostatic potential, HSE06's valence-band top lies 0.20 eV below r²SCAN+rVV10's, and its conduction-band bottom 0.18 eV above r²SCAN+rVV10's, whose gap is 0.50 eV with the supercell's settings. Unless it is said below, a deep level stays put while those edges move, so its depth changes by that edge's shift.", "With r²SCAN+rVV10, VASP also relaxed the states that are stable or nearly so in a larger supercell, of 128 atoms whose images lie 17.3 Å apart, and corrected them likewise. That changed their energies by +0.02 eV at +1, +0.03 eV at 0, +0.05 eV at 0 with the electron trapped and −0.02 eV at −1. In that cell they and the perfect crystal were last relaxed with four k-points in place of one, which by itself changed their energies by up to 0.02 eV, except that a state with a trapped or a widely spread carrier kept one, and takes that change from a state without it. The results include those changes, while the structures and the relaxation that follows a capture are the first cell's. Any other charge takes the change of the nearest one that was repeated without a trapped carrier. Counting from the valence-band top, the first cell alone gave (+1/0) at 0.15 eV; (0/−1) at 0.64 eV.", "At a charge of +1, it has 4 Sb at 2.69 Å, where Ga had 4 Sb at 2.64 Å. At a charge of 0, with one unpaired electron and 85% of the atoms' spin on one Ti, it has 4 Sb at 2.71 Å, where Ga had 4 Sb at 2.64 Å. At a charge of −1, with two unpaired electrons and 85% of the atoms' spin on one Ti, it has 4 Sb at 2.69 to 2.72 Å, where Ga had 4 Sb at 2.64 Å.", "At a charge of −1 the defect can capture a hole from the valence-band top, which frees 0.60 eV. The atoms then move, by 2.1 amu^½ Å in mass-weighted distance, and give 0.05 eV to phonons, so the emission peaks at 0.54 eV. They relax too little within the cell for the phonons' energy to be told from noise, but by a classical estimate the band is 0.12 eV wide at half its height at 300 K. As it came, that energy is 21 meV, for a Huang–Rhys factor of 2.5, which is only for information. The two states' parabolas cross 1.4 eV up, which is the classical barrier to capture without light. Any error in HSE06's gap passes into these energies. This isn't the light of a transition within Ti's own d or f shells, which wasn't calculated. With so little relaxation the barrier can't be told from noise either. In our tests of an earlier version of this method in GaN, emission peaks were 0.15 to 0.9 eV too low, or 4 to 26% of its gap. This capture's relaxation rests on one k-point in the first supercell, and has no usable check on more. ", "Where Ti has a partly filled d or f shell, its levels are less sure, since r²SCAN misplaces such a shell.", "With the Fermi level at the valence-band top, the formation energy is 5.91 eV at a charge of −3. By these runs that charge is never stable, and in a larger cell the defect may not keep it.", "At a charge of −2, where it isn't stable, the last carriers may be the band's own, which only so small a cell holds near the defect. The level (+1/0) lies inside r²SCAN's own valence band, and would leave the gap if it moved with that edge to HSE06's.", "The chemical potentials rest on energies at 0 K in r²SCAN+rVV10, by our DFT code, of the elements, the host and any competing phases, each relaxed within its symmetry and searched for lower magnetic states in small cells. Those phases were picked from lists of known and predicted crystals by earlier calculations and learned potentials' estimates, so one may have been missed. Unmeasured cells that seem to be only the host with a little of the guest weren't counted."], "on HSE06": ["Our DFT code then relaxed the perfect cell and six of the defect's structures in HSE06, on the same lattice but without dispersion forces. The perfect cell's atoms hardly moved. The valence-band top is the perfect cell's highest level, moved by HSE06's step from its k-point to the true top, and the gap of 0.9 eV is HSE06's by our DFT code.", "At each structure's end our DFT code searched for a lower electronic state, with the net spin free. The atoms were held in that search, so it can miss a state that is lower only once they have moved. For the states that count it found none more than 0.03 eV lower.", "With r²SCAN+rVV10, VASP also relaxed the states that are stable or nearly so in a larger supercell, of 128 atoms whose images lie 17.3 Å apart, and corrected them likewise. That changed their energies by +0.02 eV at +1, +0.03 eV at 0 and −0.02 eV at −1. In that cell they and the perfect crystal were last relaxed with four k-points in place of one, which by itself changed their energies by up to 0.02 eV, except that a state with a trapped or a widely spread carrier kept one, and takes that change from a state without it. HSE06 wasn't run in that cell, and its energies at those charges are given the same changes. Any other charge takes the change of the nearest one that was repeated without a trapped carrier. Where its own electron is spread and not trapped, that state takes the change of the one without it.", "As the Fermi level rises through the gap, the defect's charge goes from 0 to −1. (0/−1) lies 0.52 eV above the valence-band top and 0.36 eV below the conduction-band bottom. No positive state was found to be stable in the gap (though the crossing (+1/0) lies only 0.18 eV inside the valence band).", "Counting from the valence-band top, the study from r²SCAN+rVV10's energies, in the same gap, has (+1/0) at 0.16 eV; (0/−1) at 0.60 eV.", "At a charge of 0, with one unpaired electron and 91% of the atoms' spin on one Ti, it has 4 Sb at 2.70 to 2.73 Å, where Ga had 4 Sb at 2.64 Å. At a charge of −1, with two unpaired electrons and 82% of the atoms' spin on one Ti, it has 4 Sb at 2.71 Å, where Ga had 4 Sb at 2.64 Å.", "The defect's own relaxation in HSE06 gained 0.00 eV at +1, 0.03 eV at 0, 0.00 eV at −1, 0.00 eV at −2 and 0.00 eV at −3.", "At a charge of −1 the defect can capture a hole from the valence-band top, which frees 0.52 eV. The atoms then move, by 1.7 amu^½ Å in mass-weighted distance, and give 0.07 eV to phonons, so the emission peaks at 0.45 eV. They relax too little within the cell for the phonons' energy to be told from noise, but by a classical estimate the band is 0.15 eV wide at half its height at 300 K. As it came, that energy is 22 meV, for a Huang–Rhys factor of 3.4, which is only for information. The two states' parabolas cross 0.68 eV up, which is the classical barrier to capture without light. Any error in HSE06's gap passes into these energies. This isn't the light of a transition within Ti's own d or f shells, which wasn't calculated. With so little relaxation the barrier can't be told from noise either. This hybrid's light, as it's calculated here, wasn't checked against measurement. This capture's relaxation rests on one k-point in the first supercell, and has no usable check on more. ", "Where Ti has a partly filled d or f shell, its levels are less sure, since its starting structures and spins come from semilocal functionals, and a hybrid too can misplace such a shell."], "on DD-RSH-CAM": ["Our DFT code then relaxed the perfect cell and six of the defect's structures in DD-RSH-CAM, on the same lattice but without dispersion forces. The perfect cell's atoms hardly moved. The valence-band top is the perfect cell's highest level, moved by DD-RSH-CAM's step from its k-point to the true top, and the gap of 1.0 eV is DD-RSH-CAM's by our DFT code. DD-RSH-CAM's share of exact exchange falls from 100% at short range to 7% at long range, which is the inverse of the crystal's electronic permittivity, and is half way between at 0.4 Å.", "At each structure's end our DFT code searched for a lower electronic state, with the net spin free. The atoms were held in that search, so it can miss a state that is lower only once they have moved. For the states that count it found none more than 0.03 eV lower.", "With r²SCAN+rVV10, VASP also relaxed the states that are stable or nearly so in a larger supercell, of 128 atoms whose images lie 17.3 Å apart, and corrected them likewise. That changed their energies by +0.02 eV at +1, +0.03 eV at 0 and −0.02 eV at −1. In that cell they and the perfect crystal were last relaxed with four k-points in place of one, which by itself changed their energies by up to 0.02 eV, except that a state with a trapped or a widely spread carrier kept one, and takes that change from a state without it. DD-RSH-CAM wasn't run in that cell, and its energies at those charges are given the same changes. Any other charge takes the change of the nearest one that was repeated without a trapped carrier. Where its own electron is spread and not trapped, that state takes the change of the one without it.", "As the Fermi level rises through the gap, the defect's charge goes from 0 to −1. (0/−1) lies 0.45 eV above the valence-band top and 0.57 eV below the conduction-band bottom. No positive state was found to be stable in the gap (though the crossing (+1/0) lies only 0.34 eV inside the valence band).", "Counting from the valence-band top, the study from r²SCAN+rVV10's energies, in HSE06's gap of 0.9 eV, has (+1/0) at 0.16 eV; (0/−1) at 0.60 eV. That puts (+1/0) 0.72 eV and (0/−1) 0.28 eV below HSE06's conduction-band bottom.", "At a charge of 0, with one unpaired electron and 91% of the atoms' spin on one Ti, it has 4 Sb at 2.69 to 2.73 Å, where Ga had 4 Sb at 2.64 Å. At a charge of −1, with two unpaired electrons and 85% of the atoms' spin on one Ti, it has 4 Sb at 2.72 Å, where Ga had 4 Sb at 2.64 Å.", "The defect's own relaxation in DD-RSH-CAM gained 0.01 eV at +1, 0.03 eV at 0, 0.01 eV at −1, 0.03 eV at −2 and 0.01 eV at −3.", "At a charge of 0 the defect can capture an electron from the conduction-band bottom, which frees 0.57 eV. The atoms then move, by 2.1 amu^½ Å in mass-weighted distance, and give 0.08 eV to phonons, so the emission peaks at 0.49 eV. They relax too little within the cell for the phonons' energy to be told from noise, but by a classical estimate the band is 0.15 eV wide at half its height at 300 K. As it came, that energy is 22 meV, for a Huang–Rhys factor of 3.6, which is only for information. The two states' parabolas cross 0.74 eV up, which is the classical barrier to capture without light. Any error in DD-RSH-CAM's gap passes into these energies. This isn't the light of a transition within Ti's own d or f shells, which wasn't calculated. With so little relaxation the barrier can't be told from noise either. This hybrid's light, as it's calculated here, wasn't checked against measurement.", "Where Ti has a partly filled d or f shell, its levels are less sure, since its starting structures and spins come from semilocal functionals, and a hybrid too can misplace such a shell."]}, "run_times": ["HSE06 single point, with a search for lower states, in our DFT code, 2 runs (54 atoms): 240 to 937 s each on 8 vCPUs (AMD EPYC).", "HSE06 relaxation, with a search for lower states, in our DFT code, 7 runs (54 atoms): 293 to 1,672 s each on 8 vCPUs (AMD EPYC, Intel Xeon).", "HSE06 band edges of the host in our DFT code (2 atoms): 5 s on 16 vCPUs (Intel Xeon).", "DD-RSH-CAM single point, with a search for lower states, in our DFT code, 2 runs (54 atoms): 286 to 532 s each on 8 vCPUs (AMD EPYC).", "DD-RSH-CAM relaxation, with a search for lower states, in our DFT code, 7 runs (54 atoms): 161 to 3,275 s each on 8 vCPUs (AMD EPYC, Intel Xeon).", "DD-RSH-CAM band edges of the host in our DFT code (2 atoms): 6 s on 16 vCPUs (Intel Xeon).", "HSE06 single point of a reference in our DFT code, 2 runs (2 to 4 atoms): 21 to 31 s each on 8 vCPUs (AMD EPYC).", "r²SCAN+rVV10 single point, with a search for lower states, in our DFT code, 4 runs (54 atoms): 44 to 254 s each on 8 vCPUs (AMD EPYC, Intel Xeon).", "r²SCAN+rVV10 single point of a reference in our DFT code, 2 runs (2 to 4 atoms): 5 to 6 s each on 8 vCPUs (AMD EPYC).", "G₀W₀ of the host in our DFT code (2 atoms): 26 s on 16 vCPUs (Intel Xeon).", "G₀W₀ of a doped supercell in our DFT code (54 atoms): 83 s on 16 vCPUs (AMD EPYC)."]}